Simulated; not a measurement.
{"formula": "Pb2SnF8", "space_group": "C2/m", "property": "Bader charges", "method": {"name": "r²SCAN, with Bader's analysis of the density", "program": "our DFT code", "known_error": "In our tests on over 100 crystals, our DFT code's and VASP's mean charges of an element differed by 0.01 e in the median, and by about 0.3 e at most, in perchlorates, where our DFT code's match a calculation with all the electrons."}, "notes": ["A Bader charge is not an oxidation state: in a salt it's usually smaller, and in an alloy it also counts how the atoms share the space.", "Our own script averages the atoms' charges, and gives any maximum of the density on a bond between two like atoms of a non-metal or metalloid to those atoms.", "The values leave out spin–orbit coupling.", "The remaining notes are on the crystal's structure and ground state.", "Without spin–orbit coupling, the gap in r²SCAN of a halide of Tl or Pb is typically about 10% too narrow.", "With spin–orbit coupling a gap in r²SCAN is usually too narrow, so it needn't be nearer the real one than the gap without."], "structure": {"cell": {"a": 10.485, "b": 7.709, "c": 4.792, "beta": 108.77}, "sites": [["Pb", "4i", 0.3437, 0, 0.6556], ["Sn", "2a", 0, 0, 0], ["F", "4i", 0.1199, 0, 0.7632], ["F", "4i", 0.4184, 0, 0.1841], ["F", "8j", 0.1187, 0.1814, 0.2495]], "relaxed_in": "r²SCAN", "starting_structure": "a calculated one from the Alexandria database"}, "values": {"mean_charges_e": {"Pb": 1.66, "Sn": 2.84, "F": -0.77}, "mean_basin_volumes_Å3": {"Pb": 21.4, "Sn": 9.3, "F": 16.1}}, "ground_state": {"method": "r²SCAN", "program": "our DFT code", "energy_above_hull_meV_per_atom": 0, "magnetic_order": "none"}, "run_times": {"this_property": ["Our DFT code, r²SCAN single point with Bader charges (11 atoms, 224 k-points): 33 s on 4 vCPUs (Intel Xeon)."]}}